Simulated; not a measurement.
{"series": "Guests making the same hops into vacancies of amorphous Ti₄₇N₃₃O₂₀, in which only the guest changes", "guest": "B", "host": "amorphous Ti₄₇N₃₃O₂₀", "what": "One B atom on a site of Ti, hopping into a vacancy of that site's element beside it. A real glass needn't diffuse by vacancies, which can close up, above all when it's warm.", "method": "Plane-wave PAW DFT in our DFT code, in neutral cells at the host's own lattice, with a Gaussian smearing of 0.1 eV and no vibrational terms. r²SCAN relaxed the atoms to about 0.025 eV/Å, and ran climbing-image elastic bands to 0.06, at the one k-point (¼, ¼, ¼) and without the program's default test that a top has only one unstable direction. Its energies are single points with a search for lower electronic states, on a shifted 2×2×2 mesh, with a smooth cutoff centred on 540 eV, and are extrapolated to no smearing. PBEsol and RPBE have the same structures, scaled to the host's volume in that functional, with no relaxation or search of their own, so a very low barrier can come out negative. They start from r²SCAN's state, or for a foreign guest from V to Ni afresh, with a moment on it.", "search": "The learned potential PET-MAD-S 1.6 tried 24 random vacancies, each with up to three of its nearest like atoms. 20 stayed open at both ends of a hop with a barrier, and each took its easiest such hop. r²SCAN ran 12 of them for the host's own atom, and these are among those that it confirmed. So they aren't a fair sample of all its sites, and probably favour that atom over a guest. A guest starts from that atom's band. The potential also relaxed three bowed paths for it, and r²SCAN ran the lowest that went another way, if that was about as low. Other neighbours' hops, and the vacancy's way back round the guest, weren't tried.", "definitions": "The substitution energy is that of exchanging a host atom for the guest, with both elements as reservoirs. It and the binding count from any lower state to which the host relaxed once its atom was put back (host_settled_by_eV). A vacancy's formation energy is against its own element too. The binding is positive where the guest makes the vacancy cheaper to form. The barrier is the path's top over its start. The activation over the host's own atom is the guest's barrier, less that atom's on the same hop and less the binding. An element's reference is its crystal, relaxed in each functional: α-rhombohedral B; hexagonal close-packed Ti. A rate is (kT/h) exp(−barrier/kT), with that prefactor assumed, for a guest that is already at the start. It ignores the hop back, and so is no rate of diffusion. Neighbours lie within 0.45 Å of the sum of the two covalent radii. Charges and volumes are Bader's, and are null where the program warned of unstable basins at or beside the guest, and for Be, whose charges proved erratic. Moments are Hirshfeld's, and in a host that is otherwise no magnet a small one on the cell alone may be an artefact. atoms_near lists those within 3.6 Å of the guest, by their x, y and z from it in Å. band is at the one k-point, and gives each image's distance of the guest from its start in Å, and its energy in eV. Of the other bands, an unfinished one was usually stopped as too high, so its top is no saddle, and one to no well ends under 0.05 eV below its top. band's_warnings are the program's own codes. estimated_change_at_a_relaxed_volume_eV comes from the pressures and the bulk modulus, and isn't included in any value.", "lab_check": "This sort of host hasn't been checked. In metallic glasses, changes between guests in the main method's mean activation over the host's own atom missed those in measured activation energies of diffusion by 105% of their size.", "known_errors": "Sites differ, and one guest's barriers in one host scatter by a median 60% of their mean. A missed path leaves a barrier too high. Twice as many bowed paths from another seed moved 48 barriers by a mean of 0.000 eV (0.0% of their mean size). Going from the one k-point to the mesh moved 1309 barriers of voids and vacancies by a mean of 0.05 eV (5% of their mean size), and a 3×3×3 mesh then moved 16 voids' barriers by a mean of 0.02 eV (1% of their mean size). VASP's r²SCAN, on the same structures, differed from 23 barriers by a mean of 0.005 eV (0.5% of their mean size). The test of a top's order left 13 voids' barriers unchanged, 12 of them in metallic glasses. Three more, in trial cells of nitrides, gave no comparison, as the repeat found a lower start. No larger cell was tried.", "the_host": {"cells": "3 periodic cells with no surface, chosen from four or five for a low energy and no strong Bragg peak, though so small a cell can be partly ordered or demixed. Learned potentials quenched them from the melt (NEP89, under 1 GPa, at about 400 K/ps; PET-MAD-S 1.6 at about 700 K/ps), with springs to keep hot anions from pairing. The learned PET-MAD-S 1.6 annealed each briefly and kept whichever of 400 or more local disturbances, swaps of unlike atoms among them, lowered it, and r²SCAN relaxed it to about zero stress. Such a glass can still settle further, and a deposited film can be more porous, less pure or crystalline.", "atoms_in_a_cell": {"N": 40, "O": 24, "Ti": 56}, "in_r²SCAN_without_spin": {"density_g_cm3": 4.66, "one_cell's_rough_bulk_modulus_GPa": 180, "states_at_the_Fermi_level_per_eV_and_atom": 0.39, "mean_Bader_charges_e": {"N": -1.72, "O": -1.32, "Ti": 1.79}}}, "over_the_hops": {"on_Ti_sites": {"substitution_energy_eV": {"count": 4, "mean": {"r²SCAN": 3.06, "PBEsol": 3.08, "RPBE": 2.58}, "r²SCAN's_range": [2.66, 3.77], "r²SCAN's_standard_error": 0.25, "methods'_agreement_beyond_0.05_eV": {"on_each_member's_sign": {"agree": 4, "disagree": 0}, "on_each_pair's_order": {"agree": 3, "disagree": 0, "too_close_to_tell": 3}}}, "binding_to_the_vacancy_eV": null, "barrier_eV": {"count": 2, "mean": {"r²SCAN": 0.61, "PBEsol": 0.64, "RPBE": 0.73}, "r²SCAN's_range": [0.57, 0.65], "r²SCAN's_standard_error": 0.04, "methods'_agreement_beyond_0.05_eV": {"on_each_member's_sign": {"agree": 2, "disagree": 0}, "on_each_pair's_order": {"agree": 1, "disagree": 0}}}, "activation_over_the_host's_own_atom_eV": null}}, "hops": [{"hop": 1, "cell": 1, "between_sites_of": "Ti", "left_the_site": "With no vacancy beside it, the guest slid 1.2 Å off the site.", "no_binding": "The guest's places with and without the vacancy are 1.1 Å apart, so the difference between two sites might count as binding.", "barrier_eV": {"r²SCAN": 0.57, "PBEsol": 0.54, "RPBE": 0.57}, "end_over_start_eV": {"r²SCAN": -1.75, "PBEsol": -1.42, "RPBE": -1.47}, "substitution_energy_eV": {"r²SCAN": 2.82, "PBEsol": 2.86, "RPBE": 2.3}, "barrier_of_the_host's_own_atom_eV": {"r²SCAN": 1.15, "PBEsol": 1.36, "RPBE": 1.15}, "vacancy's_formation_energy_with_no_guest_eV": {"r²SCAN": 2.46, "PBEsol": 2.42, "RPBE": 1.74}, "log10_of_the_hop's_rate_per_s": {"100 °C": {"r²SCAN": 5.2, "PBEsol": 5.6, "RPBE": 5.2, "spread": 0.4}, "400 °C": {"r²SCAN": 8.9, "PBEsol": 9.1, "RPBE": 8.9, "spread": 0.2}}, "in_r²SCAN": {"with_no_vacancy": {"distance_from_the_site_Å": 1.2, "neighbours": {"N": {"count": 2, "shortest_Å": 1.47, "mean_Å": 1.47}, "Ti": {"count": 4, "shortest_Å": 2.24, "mean_Å": 2.37}}, "charge_e": 0.89, "volume_Å³": 7.2, "moment_μB": 0.0, "cell's_moment_μB": 0.9}, "at_the_start": {"neighbours": {"N": {"count": 2, "shortest_Å": 1.52, "mean_Å": 1.54}, "O": {"count": 1, "shortest_Å": 1.4, "mean_Å": 1.4}, "Ti": {"count": 2, "shortest_Å": 2.27, "mean_Å": 2.55}}, "charge_e": 2.19, "volume_Å³": 2.4, "moment_μB": 0.0, "cell's_moment_μB": 0.6, "atoms_near": "O 0.28 1.37 -0.12; N -1.16 -0.35 0.93; N 0.74 -0.66 -1.19; Ti -0.28 0.99 -2.02; N -0.14 -2.65 -0.12; Ti -2.74 0.12 -0.72; O 2.02 -1.69 1.12; Ti -0.67 -2.05 -2.10; Ti -1.91 -2.36 0.59; N -2.00 1.97 -1.32; Ti 1.77 -2.49 -0.77; Ti -0.95 3.00 0.11; Ti -0.99 -1.38 3.02; Ti -0.50 1.43 3.14; N -0.05 3.01 1.87; Ti -2.94 0.12 1.97; N 1.50 1.01 3.08; O 3.10 1.51 0.95; Ti 0.82 -3.03 1.75"}, "at_the_top": {"neighbours": {"N": {"count": 1, "shortest_Å": 1.48, "mean_Å": 1.48}, "O": {"count": 1, "shortest_Å": 1.38, "mean_Å": 1.38}, "Ti": {"count": 3, "shortest_Å": 2.17, "mean_Å": 2.55}}, "charge_e": 1.63, "volume_Å³": 4.9, "moment_μB": 0.0, "atoms_near": "O 0.14 1.37 0.14; N 0.86 -0.57 -1.06; N -1.36 -0.20 1.64; Ti -0.34 1.15 -1.80; N -0.22 -2.51 0.17; Ti -0.78 -1.88 -1.77; Ti -2.74 0.23 -0.42; O 1.91 -1.59 1.42; Ti 1.71 -2.44 -0.51; Ti -1.99 -2.22 0.90; N -2.10 2.07 -1.09; Ti -1.06 3.07 0.38; N -0.64 -0.22 -3.26; Ti 1.43 -0.61 -3.17; O 2.96 1.59 1.23"}, "moving_most_across_the_top": "the guest", "at_the_end": {"neighbours": {"N": {"count": 1, "shortest_Å": 1.45, "mean_Å": 1.45}, "O": {"count": 2, "shortest_Å": 1.41, "mean_Å": 1.41}, "Ti": {"count": 2, "shortest_Å": 2.53, "mean_Å": 2.63}}, "charge_e": 2.37, "volume_Å³": 1.8, "moment_μB": 0.0}, "jump_Å": 2.07, "neighbours_left_behind": 2, "other_atoms_that_moved_over_1_Å": ["N 1.1"], "band": [[0.0, 0.0], [0.3, 0.6], [1.0, -0.01], [1.7, -0.56], [1.4, -1.08], [1.4, -1.29], [1.8, -0.64], [2.0, -0.83], [2.1, -1.38], [2.3, -0.8], [2.1, -1.74]], "other_bands'_tops_eV": ["0.60"], "moved_with_spin": false, "rise_in_the_cell's_pressure_from_start_to_top_GPa": -0.25, "estimated_change_at_a_relaxed_volume_eV": {"barrier": 0.01}}}, {"hop": 2, "cell": 1, "between_sites_of": "Ti", "no_barrier": "From both sites the guest relaxed to within 1 Å of one place, so it makes no hop between them.", "left_the_site": "With no vacancy beside it, the guest slid 1.2 Å off the site.", "no_binding": "The guest's places with and without the vacancy are 1.4 Å apart, so the difference between two sites might count as binding.", "doubts": ["At the start, the guest lies over 1 Å from its place in the hop of the host's own atom."], "substitution_energy_eV": {"r²SCAN": 3.77, "PBEsol": 3.91, "RPBE": 3.41}, "barrier_of_the_host's_own_atom_eV": {"r²SCAN": 0.71, "PBEsol": 0.8, "RPBE": 0.75}, "vacancy's_formation_energy_with_no_guest_eV": {"r²SCAN": 2.74, "PBEsol": 3.13, "RPBE": 2.19}, "in_r²SCAN": {"with_no_vacancy": {"distance_from_the_site_Å": 1.2, "neighbours": {"N": {"count": 2, "shortest_Å": 1.43, "mean_Å": 1.46}, "Ti": {"count": 5, "shortest_Å": 2.09, "mean_Å": 2.45}}, "charge_e": 1.2, "volume_Å³": 5.4, "moment_μB": 0.0, "cell's_moment_μB": 0.5}, "at_the_start": {"neighbours": {"N": {"count": 3, "shortest_Å": 1.44, "mean_Å": 1.47}, "Ti": {"count": 2, "shortest_Å": 2.49, "mean_Å": 2.5}}, "charge_e": 2.27, "volume_Å³": 2.0, "moment_μB": 0.0, "cell's_moment_μB": 0.5, "atoms_near": "N -1.29 0.62 -0.17; N 1.38 0.48 0.08; N -0.14 -1.47 0.22; Ti 1.91 -1.60 0.15; Ti -2.24 -1.09 0.30; N 0.17 -1.16 -2.60; Ti -1.48 2.50 -0.05; Ti -0.30 -2.64 -1.45; Ti 2.86 0.69 1.24; N -0.25 2.85 1.44; Ti -0.20 -2.89 1.71; O -0.27 3.07 -1.39; Ti 2.11 -1.24 -2.49; Ti 1.26 3.28 0.06; N 1.81 0.75 2.94"}}}, {"hop": 3, "cell": 2, "between_sites_of": "Ti", "no_barrier": "From both sites the guest relaxed to within 1 Å of one place, so it makes no hop between them.", "no_binding": "The guest's places with and without the vacancy are 1.5 Å apart, so the difference between two sites might count as binding.", "doubts": ["At the start, the guest lies over 1 Å from its place in the hop of the host's own atom."], "substitution_energy_eV": {"r²SCAN": 2.66, "PBEsol": 2.58, "RPBE": 2.29}, "barrier_of_the_host's_own_atom_eV": {"r²SCAN": 0.88, "PBEsol": 0.92, "RPBE": 0.84}, "vacancy's_formation_energy_with_no_guest_eV": {"r²SCAN": 2.26, "PBEsol": 2.71, "RPBE": 1.71}, "in_r²SCAN": {"with_no_vacancy": {"distance_from_the_site_Å": 0.3, "neighbours": {"N": {"count": 3, "shortest_Å": 1.58, "mean_Å": 1.59}, "O": {"count": 1, "shortest_Å": 1.55, "mean_Å": 1.55}, "Ti": {"count": 3, "shortest_Å": 2.44, "mean_Å": 2.56}}, "charge_e": 2.26, "volume_Å³": 1.6, "moment_μB": 0.0, "cell's_moment_μB": 0.3}, "at_the_start": {"neighbours": {"N": {"count": 3, "shortest_Å": 1.45, "mean_Å": 1.48}, "Ti": {"count": 2, "shortest_Å": 2.43, "mean_Å": 2.55}}, "charge_e": 2.27, "volume_Å³": 2.0, "moment_μB": 0.0, "cell's_moment_μB": 0.8, "atoms_near": "N 1.17 -0.84 -0.19; N -0.15 0.93 -1.14; N -0.77 -0.32 1.24; Ti 0.52 -1.94 1.36; Ti 1.11 -0.77 -2.31; O -1.84 -2.14 -0.92; Ti 1.67 1.79 -1.75; N 0.83 1.77 2.46; Ti -2.56 0.44 1.82; Ti 0.06 0.15 3.23; Ti 3.11 -0.87 0.28; Ti -0.80 3.05 -0.78; Ti -1.26 1.16 -2.81; O 1.15 3.15 -0.38; N -3.34 0.49 0.13; N 3.33 0.95 -0.85"}}}, {"hop": 4, "cell": 3, "between_sites_of": "Ti", "no_binding": "The guest's places with and without the vacancy are 1.4 Å apart, so the difference between two sites might count as binding.", "barrier_eV": {"r²SCAN": 0.65, "PBEsol": 0.75, "RPBE": 0.9}, "end_over_start_eV": {"r²SCAN": -0.05, "PBEsol": 0.07, "RPBE": 0.34}, "substitution_energy_eV": {"r²SCAN": 2.98, "PBEsol": 2.98, "RPBE": 2.31}, "barrier_of_the_host's_own_atom_eV": {"r²SCAN": 0.94, "PBEsol": 1.1, "RPBE": 1.04}, "vacancy's_formation_energy_with_no_guest_eV": {"r²SCAN": 1.98, "PBEsol": 2.32, "RPBE": 1.37}, "log10_of_the_hop's_rate_per_s": {"100 °C": {"r²SCAN": 4.1, "PBEsol": 2.8, "RPBE": 0.8, "spread": 3.3}, "400 °C": {"r²SCAN": 8.3, "PBEsol": 7.5, "RPBE": 6.4, "spread": 1.9}}, "in_r²SCAN": {"with_no_vacancy": {"distance_from_the_site_Å": 1.0, "neighbours": {"N": {"count": 3, "shortest_Å": 1.49, "mean_Å": 1.51}, "Ti": {"count": 3, "shortest_Å": 2.18, "mean_Å": 2.37}}, "charge_e": 1.91, "volume_Å³": 2.8, "moment_μB": 0.0, "cell's_moment_μB": 2.0}, "at_the_start": {"neighbours": {"N": {"count": 3, "shortest_Å": 1.46, "mean_Å": 1.49}, "Ti": {"count": 3, "shortest_Å": 2.43, "mean_Å": 2.63}}, "charge_e": 2.25, "volume_Å³": 2.0, "moment_μB": 0.0, "cell's_moment_μB": 1.7, "atoms_near": "N 1.29 0.44 -0.53; N -1.37 0.45 -0.37; N 0.04 -1.07 1.05; Ti 2.07 -1.22 0.36; Ti -2.15 -1.48 -0.21; Ti -1.38 2.16 -1.23; O -1.08 -2.01 -1.82; Ti 1.89 2.39 0.08; N 0.18 3.07 -0.43; N 1.29 2.04 1.96; Ti -1.27 -0.78 2.74; N -1.30 1.32 2.66; Ti -2.84 1.07 1.29; Ti -0.58 2.87 1.54; O -0.76 1.54 -2.95; N -2.85 -0.98 1.63; Ti -0.11 -3.20 1.26; Ti 2.71 0.41 -2.10; O 1.50 -1.10 -2.91; Ti 1.43 -1.41 2.97"}, "at_the_top": {"neighbours": {"N": {"count": 2, "shortest_Å": 1.37, "mean_Å": 1.37}, "Ti": {"count": 3, "shortest_Å": 2.68, "mean_Å": 2.73}}, "charge_e": 2.21, "volume_Å³": 2.6, "moment_μB": 0.0, "cell's_moment_μB": 0.8, "atoms_near": "N 1.37 0.07 0.06; N -1.38 0.06 -0.03; N 0.03 -1.84 1.48; O -0.58 1.20 -2.27; N 0.35 2.61 0.28; Ti -1.34 2.22 -0.69; Ti -1.73 -1.97 0.58; Ti 1.97 -1.58 1.25; O -0.93 -2.60 -1.15; Ti 2.11 2.01 0.82; O 1.67 -1.58 -2.17; Ti 2.94 -0.05 -1.37; Ti -0.43 2.38 2.23; O -2.14 2.26 1.19; Ti -2.69 0.59 2.03; N -1.04 0.74 3.25; N 1.47 1.67 2.70; Ti -3.41 -0.09 -1.03"}, "moving_most_across_the_top": "N, 2.4 Å from the guest", "at_the_end": {"neighbours": {"N": {"count": 2, "shortest_Å": 1.48, "mean_Å": 1.48}, "O": {"count": 1, "shortest_Å": 1.44, "mean_Å": 1.44}, "Ti": {"count": 3, "shortest_Å": 2.4, "mean_Å": 2.71}}, "charge_e": 2.28, "volume_Å³": 1.9, "moment_μB": 0.0, "cell's_moment_μB": 0.1}, "jump_Å": 1.72, "neighbours_left_behind": 2, "other_atoms_that_moved_over_1_Å": [], "band": [[0.0, 0.0], [0.2, 0.08], [0.3, 0.11], [0.5, 0.33], [0.9, 0.58], [1.0, 0.47], [1.0, 0.48], [1.6, 0.25], [1.7, 0.01]], "moved_with_spin": false, "rise_in_the_cell's_pressure_from_start_to_top_GPa": -0.82, "estimated_change_at_a_relaxed_volume_eV": {"barrier": -0.01}}}], "run_times": ["r²SCAN relaxations and elastic bands in our DFT code, for a hop into a vacancy, 4 runs (119 atoms): 23 to 35 s each on one H200.", "searches for lower electronic states, and single points in r²SCAN, PBEsol and RPBE, in our DFT code, 7 runs (119 to 120 atoms): 40 to 218 s each on one H200.", "a search for paths on the learned potential PET-MAD-S 1.6, 4 runs (119 atoms): 53 to 690 s each on 4 vCPUs (AMD EPYC, Intel Xeon).", "r²SCAN relaxations and elastic bands in our DFT code, for a hop into a vacancy, 4 runs (119 atoms): 18 to 51 s each on one H100.", "searches for lower electronic states, and single points in r²SCAN, PBEsol and RPBE, in our DFT code, 8 runs (119 to 120 atoms): 61 to 251 s each on one H100.", "r²SCAN relaxations in our DFT code, of a guest on the host's site, 4 runs (120 atoms): 221 to 334 s each on 8 vCPUs (AMD EPYC, Intel Xeon).", "r²SCAN relaxation of an element's crystal in our DFT code, 2 runs (2 to 12 atoms): 15 to 24 s each on 8 vCPUs (AMD EPYC, Intel Xeon).", "PBEsol relaxation of an element's crystal in our DFT code, 2 runs (2 to 12 atoms): 12 to 18 s each on 8 vCPUs (AMD EPYC, Intel Xeon).", "RPBE relaxation of an element's crystal in our DFT code, 2 runs (2 to 12 atoms): 12 to 14 s each on 8 vCPUs (AMD EPYC)."]}